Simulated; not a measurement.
{"material": "amorphous SiO₂/largely crystalline HfO₂ with an oxide layer of 50% Nb and 50% W", "family": "dipole layers between amorphous silica and largely crystalline hafnia", "design": {"dopant": "W", "codopant": "Nb", "share": 50}, "added_cations_1e14_per_cm2": {"Nb": 3.63, "W": 3.63}, "method": "Learned potentials made this structure. NEP89 quenched the two films, and PET-MAD relaxed them, and then, with every mass set to 25 u, melted the middle of the stack at 5000 K, held it at 3200 K for 4.5 ps, cooled it to 1400 K in 9 ps and then to 100 K, and relaxed it. r²SCAN at 500 eV (PAW, Γ point, dipole correction) then relaxed it for up to 12 steps, towards 0.12 eV/Å. Atoms tagged 0 stayed where the potentials put them, and those tagged 2 moved as one body. The undoped stacks' and crystalline oxides' values were calculated beforehand in the DFT code, with the same PAW files. A threshold shift is the vacuum step of a blank, which is the same stack with a layer of HfO₂, less this stack's.", "check_against_measurements": "This method missed its check: for six elements, differences between mean shifts were 0.32 V off, where 0.25 was allowed and predicting no change gives 0.44. That supports a large change's direction, and not its size. The other quantities are unchecked. No measured shift was compared for Nb. No measured shift was compared for W.", "limits": "There is no silicon channel, gate metal or fixed charge, and the layer was put at the interface by hand. The potentials have no explicit long-range electrostatics. PET-MAD's energies favour large dipoles more than r²SCAN's do, so it probably exaggerates differences between layers. The slab's free faces can set its gap. The melt's height is fixed by an assumed volume for each oxide, which the added thickness mostly repeats.", "note": "This is one small glass. Its step scatters from glass to glass by 0.6 to 1.2 V, depending on the layer, so only the mean of many is a prediction. A state's shares are as the DFT code divides it among the atoms, and another division would give other shares.", "zero_of_the_shifts": "The blank only adds HfO₂ to HfO₂, which should shift nothing, yet its vacuum step lies 0.26 ± 0.05 V from that of the stack with no layer, for an unknown cause. So the zero of these shifts is unsure by about that much, and those from the blank were mostly more negative than the measured ones. This layer's mean shift is negative from the blank and positive from the stack with no layer, so the calculation doesn't show which way it moves a threshold.", "threshold_shift_of_all_cells_V": {"mean": -0.251, "standard_error": 0.067, "cells": 125, "mean_from_the_stack_with_no_layer": 0.015}, "r2SCAN": {"vacuum_step_hafnia_less_silica_eV": -1.729, "slab_gap_eV": 2.851, "highest_filled_state_shares": {"Si": 0.0, "O": 0.96, "Hf": 0.04, "Nb": 0.0, "W": 0.0}, "lowest_empty_state_shares": {"Si": 0.01, "O": 0.37, "Hf": 0.03, "Nb": 0.27, "W": 0.32}, "threshold_shift_V": -0.203, "largest_force_left_eV_per_angstrom": 0.112, "dopants": {"Nb": {"effective_coordination_number": 5.35, "oxygen_bond_angstrom": 1.966, "share_of_its_oxygens_on_Si": 0.09, "share_of_its_oxygens_on_Hf": 0.82}, "W": {"effective_coordination_number": 4.37, "oxygen_bond_angstrom": 1.821, "share_of_its_oxygens_on_Si": 0.16, "share_of_its_oxygens_on_Hf": 0.63}}, "Si_O_Si_bridges": 45, "oxygens_on_one_Si": 6, "O_O_bonds": 0}, "structure_from_the_learned_potentials": {"cell_angstrom": [10.5, 10.5, 30.0], "elements": "Si O O O O Si Si O O O Si O Si O O Si Si O Si Si O O O O O O O Si O O Si O O O O O O O Si O Si Si O O Si O Si O O O O Si O O O O Si O O O Si O O Si O O Si O O Si Si Si O Hf Hf O O O O O O O O Hf O Hf O O O O O Hf O Hf O Hf O O O O O Hf Hf O O Hf Hf O O O O O Hf Hf O O O O Hf Hf O O O O Hf Hf O O O O Hf Hf O O Hf Hf O Hf Hf O O O Hf O O O O O Nb O W O O O O O O O O W O W Nb O Nb O Nb W O O O O O O", "tags": "000001011011011100101010101100101100001101100101011011011110000110100100221222121111112221212121122121112212111222111122122112111222222112212211111111111111111111111111111111", "positions_angstrom": [[2.89, 8.423, 5.686], [7.888, 6.806, 6.035], [8.286, 2.009, 7.013], [9.665, 8.575, 5.538], [4.387, 8.602, 5.111], [8.879, 2.874, 11.474], [6.776, 9.222, 8.568], [4.161, 3.509, 9.552], [0.952, 4.755, 13.075], [8.072, 8.752, 7.704], [0.03, 9.518, 12.102], [0.068, 5.457, 10.529], [1.938, 3.24, 6.753], [7.289, 0.067, 9.338], [8.421, 6.188, 13.18], [9.076, 5.39, 9.846], [1.843, 8.073, 8.228], [3.144, 2.26, 6.274], [8.172, 7.285, 12.01], [1.388, 6.0, 6.228], [5.95, 2.047, 10.438], [4.971, 0.527, 5.521], [1.497, 8.846, 12.259], [1.742, 9.541, 5.329], [8.435, 3.966, 10.33], [8.966, 5.626, 8.223], [8.28, 6.615, 10.542], [1.748, 4.601, 14.474], [0.643, 9.047, 7.686], [0.4, 2.81, 6.449], [0.456, 1.268, 10.02], [2.182, 4.626, 5.991], [4.095, 8.28, 11.375], [8.773, 3.536, 12.934], [7.006, 9.18, 5.276], [5.868, 2.868, 5.966], [1.496, 6.551, 7.76], [10.315, 5.756, 5.931], [2.516, 7.993, 11.301], [6.115, 8.294, 9.711], [8.16, 8.385, 6.11], [6.857, 0.768, 10.739], [8.106, 1.425, 11.522], [10.125, 0.452, 6.059], [8.85, 5.644, 6.599], [2.076, 1.554, 9.967], [0.329, 9.528, 6.148], [2.055, 8.284, 9.777], [4.987, 1.571, 8.025], [10.369, 2.431, 10.992], [2.267, 6.448, 11.621], [9.874, 1.693, 7.03], [0.072, 10.362, 10.728], [6.002, 10.188, 11.574], [2.157, 7.042, 5.251], [6.644, 7.785, 12.211], [5.655, 8.631, 11.247], [2.168, 3.95, 10.985], [9.295, 8.469, 12.126], [5.635, 9.435, 7.441], [4.702, 1.822, 6.432], [6.578, 3.609, 8.327], [3.113, 8.473, 7.303], [1.306, 5.163, 11.543], [10.241, 0.052, 13.396], [1.97, 3.516, 8.338], [2.62, 3.092, 9.736], [10.328, 1.296, 8.515], [8.047, 4.34, 6.135], [5.458, 2.712, 9.084], [7.188, 3.207, 6.857], [5.518, 9.542, 5.828], [3.46, 2.036, 23.061], [10.459, 0.565, 24.454], [1.576, 7.316, 19.409], [6.955, 2.035, 23.066], [5.204, 4.523, 24.831], [5.21, 6.964, 24.882], [10.204, 8.778, 19.11], [5.211, 9.772, 24.827], [8.745, 8.595, 17.042], [4.953, 5.698, 20.461], [5.695, 8.373, 21.152], [7.045, 9.724, 17.18], [4.911, 0.143, 20.1], [8.75, 7.073, 18.723], [10.456, 4.563, 22.874], [10.454, 7.287, 23.069], [10.464, 9.814, 22.87], [3.081, 1.081, 17.981], [1.712, 9.77, 24.825], [3.344, 2.595, 16.498], [3.456, 4.564, 22.876], [3.472, 4.263, 20.705], [10.457, 2.038, 23.068], [6.833, 4.494, 20.754], [1.44, 8.44, 21.139], [3.457, 7.284, 23.071], [8.705, 4.523, 24.83], [0.391, 6.964, 17.645], [6.961, 7.283, 23.063], [0.108, 4.663, 20.782], [6.605, 4.772, 16.954], [6.64, 5.783, 15.226], [1.711, 1.711, 24.878], [3.46, 0.565, 24.452], [1.565, 2.145, 19.137], [8.703, 6.967, 24.889], [8.152, 0.422, 15.561], [8.733, 3.678, 21.119], [7.393, 6.298, 20.086], [3.463, 9.809, 22.871], [6.958, 5.817, 24.458], [8.706, 3.153, 23.356], [5.225, 3.318, 21.253], [8.091, 3.834, 15.621], [1.99, 5.685, 20.53], [5.009, 3.626, 16.709], [6.956, 0.567, 24.457], [8.707, 8.403, 23.354], [5.872, 6.403, 17.909], [1.705, 4.519, 24.83], [8.711, 9.776, 24.822], [3.703, 8.183, 19.463], [9.975, 3.824, 16.909], [1.706, 8.4, 23.354], [6.197, 4.092, 13.235], [2.125, 0.27, 20.068], [10.38, 3.673, 19.044], [5.205, 1.716, 24.884], [5.206, 3.155, 23.356], [5.21, 8.401, 23.355], [1.701, 6.962, 24.884], [6.958, 9.813, 22.873], [10.452, 5.815, 24.459], [7.013, 9.938, 20.642], [1.641, 3.19, 21.138], [1.708, 3.153, 23.354], [3.454, 5.815, 24.461], [7.428, 0.541, 18.621], [8.705, 1.716, 24.883], [6.958, 4.561, 22.875], [0.089, 9.885, 20.773], [4.034, 9.562, 13.587], [0.348, 0.217, 16.247], [7.148, 3.548, 18.975], [6.118, 9.298, 15.389], [10.262, 1.189, 19.8], [2.067, 6.76, 16.218], [1.34, 2.796, 17.202], [3.633, 10.121, 19.014], [10.125, 6.42, 20.05], [0.727, 5.065, 15.715], [10.169, 2.549, 15.033], [4.917, 9.779, 17.63], [2.809, 5.837, 14.733], [3.185, 3.368, 19.016], [1.929, 9.1, 17.989], [7.029, 8.533, 18.949], [7.575, 4.71, 14.006], [9.047, 2.14, 17.493], [4.343, 9.618, 15.253], [0.234, 8.928, 17.12], [7.865, 1.224, 20.881], [8.508, 2.127, 19.325], [0.807, 8.142, 15.529], [5.466, 7.266, 19.572], [9.762, 0.858, 14.989], [3.915, 0.863, 15.592], [8.652, 5.407, 17.596], [8.736, 9.002, 21.188], [3.412, 8.182, 15.887], [2.524, 3.243, 14.787], [2.729, 6.276, 17.846]]}, "structure_after_r2SCAN": {"cell_angstrom": [10.5, 10.5, 30.0], "elements": "Si O O O O Si Si O O O Si O Si O O Si Si O Si Si O O O O O O O Si O O Si O O O O O O O Si O Si Si O O Si O Si O O O O Si O O O O Si O O O Si O O Si O O Si O O Si Si Si O Hf Hf O O O O O O O O Hf O Hf O O O O O Hf O Hf O Hf O O O O O Hf Hf O O Hf Hf O O O O O Hf Hf O O O O Hf Hf O O O O Hf Hf O O O O Hf Hf O O Hf Hf O Hf Hf O O O Hf O O O O O Nb O W O O O O O O O O W O W Nb O Nb O Nb W O O O O O O", "tags": "000001011011011100101010101100101100001101100101011011011110000110100100221222121111112221212121122121112212111222111122122112111222222112212211111111111111111111111111111111", "positions_angstrom": [[2.89, 8.423, 5.686], [7.888, 6.806, 6.035], [8.286, 2.009, 7.013], [9.665, 8.575, 5.538], [4.387, 8.602, 5.111], [8.93, 2.852, 11.431], [6.776, 9.222, 8.568], [4.177, 3.526, 9.53], [1.026, 4.725, 13.056], [8.072, 8.752, 7.704], [0.088, 9.508, 12.074], [0.097, 5.436, 10.517], [1.938, 3.24, 6.753], [7.286, 0.074, 9.322], [8.518, 6.169, 13.12], [9.105, 5.385, 9.834], [1.843, 8.073, 8.228], [3.144, 2.26, 6.274], [8.227, 7.289, 11.983], [1.388, 6.0, 6.228], [5.942, 2.036, 10.438], [4.971, 0.527, 5.521], [1.547, 8.83, 12.251], [1.742, 9.541, 5.329], [8.467, 3.956, 10.311], [8.966, 5.626, 8.223], [8.324, 6.625, 10.516], [1.902, 4.572, 14.404], [0.643, 9.047, 7.686], [0.4, 2.81, 6.449], [0.5, 1.247, 9.992], [2.182, 4.626, 5.991], [4.136, 8.242, 11.374], [8.874, 3.499, 12.9], [7.006, 9.18, 5.276], [5.868, 2.868, 5.966], [1.496, 6.551, 7.76], [10.315, 5.756, 5.931], [2.556, 7.974, 11.286], [6.141, 8.283, 9.709], [8.16, 8.385, 6.11], [6.868, 0.769, 10.726], [8.131, 1.424, 11.484], [10.125, 0.452, 6.059], [8.85, 5.644, 6.599], [2.117, 1.531, 9.928], [0.329, 9.528, 6.148], [2.079, 8.285, 9.773], [4.987, 1.571, 8.025], [10.417, 2.408, 10.963], [2.297, 6.43, 11.586], [9.874, 1.693, 7.03], [0.128, 10.339, 10.697], [6.044, 10.171, 11.566], [2.157, 7.042, 5.251], [6.697, 7.772, 12.202], [5.693, 8.615, 11.246], [2.197, 3.921, 10.972], [9.344, 8.474, 12.102], [5.635, 9.435, 7.441], [4.702, 1.822, 6.432], [6.578, 3.609, 8.327], [3.113, 8.473, 7.303], [1.343, 5.141, 11.518], [10.314, 0.051, 13.359], [1.97, 3.516, 8.338], [2.647, 3.076, 9.716], [10.328, 1.296, 8.515], [8.047, 4.34, 6.135], [5.464, 2.71, 9.082], [7.188, 3.207, 6.857], [5.518, 9.542, 5.828], [3.624, 1.959, 22.919], [10.623, 0.489, 24.312], [1.732, 7.258, 19.297], [7.119, 1.959, 22.923], [5.369, 4.446, 24.688], [5.374, 6.888, 24.739], [10.353, 8.719, 18.986], [5.375, 9.696, 24.685], [8.897, 8.566, 16.942], [5.114, 5.628, 20.276], [5.858, 8.295, 21.027], [7.195, 9.694, 17.064], [5.091, 0.086, 19.995], [8.905, 7.045, 18.631], [10.62, 4.487, 22.732], [10.618, 7.21, 22.926], [10.629, 9.738, 22.727], [3.246, 1.038, 17.898], [1.876, 9.693, 24.683], [3.525, 2.59, 16.456], [3.621, 4.488, 22.733], [3.645, 4.206, 20.549], [10.622, 1.962, 22.925], [6.999, 4.442, 20.624], [1.585, 8.392, 21.005], [3.622, 7.208, 22.929], [8.87, 4.446, 24.687], [0.572, 6.929, 17.523], [7.126, 7.206, 22.92], [0.279, 4.61, 20.652], [6.792, 4.737, 16.86], [6.762, 5.76, 15.149], [1.876, 1.635, 24.735], [3.624, 0.489, 24.31], [1.731, 2.088, 19.025], [8.868, 6.891, 24.746], [8.244, 0.45, 15.507], [8.893, 3.606, 20.985], [7.545, 6.25, 19.965], [3.628, 9.733, 22.728], [7.122, 5.74, 24.316], [8.87, 3.076, 23.214], [5.396, 3.259, 21.108], [8.204, 3.792, 15.539], [2.153, 5.623, 20.398], [5.202, 3.603, 16.639], [7.121, 0.491, 24.314], [8.871, 8.326, 23.211], [6.082, 6.429, 17.766], [1.869, 4.443, 24.687], [8.876, 9.699, 24.679], [3.848, 8.15, 19.378], [10.153, 3.798, 16.818], [1.871, 8.324, 23.211], [6.292, 4.107, 13.122], [2.302, 0.216, 19.986], [10.552, 3.62, 18.931], [5.37, 1.64, 24.742], [5.371, 3.079, 23.214], [5.375, 8.324, 23.212], [1.866, 6.885, 24.741], [7.122, 9.736, 22.73], [10.617, 5.739, 24.317], [7.178, 9.87, 20.536], [1.817, 3.125, 20.993], [1.872, 3.077, 23.212], [3.619, 5.738, 24.319], [7.538, 0.525, 18.504], [8.87, 1.639, 24.741], [7.123, 4.484, 22.732], [0.225, 9.83, 20.643], [4.169, 9.591, 13.516], [0.467, 0.181, 16.145], [7.325, 3.488, 18.857], [6.276, 9.276, 15.279], [10.451, 1.098, 19.59], [2.243, 6.75, 16.115], [1.488, 2.736, 17.101], [3.788, 10.068, 18.922], [10.29, 6.359, 19.924], [0.912, 5.034, 15.667], [10.343, 2.557, 14.939], [5.064, 9.721, 17.531], [2.945, 5.834, 14.609], [3.362, 3.342, 18.843], [2.073, 9.08, 17.887], [7.185, 8.508, 18.85], [7.672, 4.683, 13.921], [9.225, 2.085, 17.369], [4.504, 9.632, 15.176], [0.383, 8.888, 17.003], [8.178, 1.095, 20.779], [8.671, 2.052, 19.191], [0.952, 8.107, 15.418], [5.624, 7.223, 19.425], [9.859, 0.883, 14.939], [4.128, 0.882, 15.53], [8.836, 5.371, 17.515], [8.893, 8.889, 21.05], [3.559, 8.197, 15.797], [2.716, 3.242, 14.735], [2.928, 6.251, 17.731]]}, "run_times": ["melt and quench of 2 cells with the learned potential PET-MAD, 64 runs (174 atoms): 2,181 to 5,642 s each on 4 vCPUs (AMD EPYC, Intel Xeon).", "r²SCAN relaxation, 128 runs (174 atoms): 111 to 949 s each on 16 vCPUs (AMD EPYC, Intel Xeon).", "HSE06 single point, 4 runs (174 atoms): 442 to 530 s each on 16 vCPUs (AMD EPYC)."]}